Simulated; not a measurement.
{"material": "Pm-3m ZrRu(100) on I4₁md NbP(001)", "family": "joints between two conductors", "design": {"substrate": "NbP", "film": "ZrRu", "fit": 1}, "method": "One abrupt interface between two stoichiometric slabs in vacuum, at 0 K, with the film strained to the substrate. Indices are on the axes of each space group's standard setting. Each crystal was relaxed beforehand in r²SCAN+rVV10 in VASP. The learned potential PET-MAD ranked its faces and endings, and with D3 chose the arrangement, and but for magnetic metals and some other magnets set the film's thinning and inner displacements and each slab's far face, which DFT holds as they are. On earlier builds of our DFT code (PAW, 480 eV, dipole correction), r²SCAN+rVV10 first relaxed up to 6 Å on each side of the interface, and the same atoms of each slab alone, for up to three pairs of endings. The reported pair is the one that then had the highest work of separation less the cost of its two cuts, which is the potential's less what the bare slabs gain in DFT. The (001) of NbP is cut with its metal outermost. Wherever its bare slab's outer plane isn't yet wholly of P, the method starts that slab again with its outer bilayer slid and turned over, so that each Nb lies over an atom of P in the next bilayer, and each P over one of Nb. The film is then joined to the substrate again. PET-MAD, with D3, tries 48 placings of the two relaxed slabs as rigid bodies, and r²SCAN+rVV10 relaxes the best. That cell ends within 0.05 J/m² of the first, so the first is reported. In the reported joined cell, NbP's outer plane is still wholly of Nb. The other bare slab is the search's own, and may not be its lowest.", "check_against_measurements": {"summary": "The works were compared with published values for 30 pairs. The 6 pairs of solid elements, whose values rest on estimated surface energies, were 0.27 J/m² off (root mean square), but the 24 of a metal on a carbide, nitride or boride, mostly measured as liquid drops and then raised by 28% (the median by which the solid metals' calculated surface energies exceed their liquids' measured surface tensions), were 1.3 J/m² too high on average, and their differences hardly beat predicting none (1.15 against 1.26 J/m²). The work functions of 41 faces, nearly all of elements, were 0.31 eV off, and 0.11 eV too low on average. Works between other compounds, and the distance, are unchecked. About a fifth of the library was added after this comparison: most of its magnets, ordered alloys and semimetals, every crystal of over 24 atoms, and those with Pr, Nd or a noble gas.", "properties": {"work of separation": {"bar": "missed, with an error in a change of 1.18 J/m², against a bar of 0.45 and 1.44 for predicting no change", "least_change_taken_as_resolved": "1.45 J/m²"}, "contact potential": {"bar": "missed, with an error in a change of 0.41 eV, against a bar of 0.30 and 0.82 for predicting no change", "least_change_taken_as_resolved": "0.45 eV"}}}, "warnings": ["Nothing tests how far the two crystals would react in time, or whether this interface could be grown. Other faces, endings or oxygen contents can give very different values."], "caution": "Some of these results are doubtful; see the notes after them.", "substrate": {"formula": "NbP", "space_group": "I4_1md", "lattice_lengths_A": [3.334, 3.334, 11.399], "face": "(001)", "cells_in_the_ending": 1, "outer_planes_before_relaxing": "Nb, P at 0.9 Å, Nb at 2.8 Å", "on_the_relaxed_bare_face": "each element's outermost atom lies at a depth of 0.0 Å for P and 0.9 Å for Nb", "bare_work_function_eV": 4.59}, "film": {"formula": "ZrRu", "space_group": "Pm-3m", "lattice_lengths_A": [3.254, 3.254, 3.254], "face": "(100)", "cells_in_the_ending": 1, "outer_planes_before_relaxing": "Ru, Zr at 1.6 Å", "on_the_relaxed_bare_face": "each element's outermost atom lies at a depth of 0.0 Å for Ru and 1.2 Å for Zr", "note": "The lattice lengths are the unstrained crystal's, and the bare levels the strained film's.", "bare_work_function_eV": 4.08}, "fit": "1 cell of ZrRu(100) on 1 of NbP(001), with [001] along [010], in 11.1 Å² and 18 atoms; the film is strained by +2.5% and +2.5% in the plane and −0.8% along its normal", "values": {"work_of_separation_J_per_m2": 4.08, "shortest_distance_across_A": null, "contact_potential_eV": -0.51}, "standard_errors": {"work_of_separation_J_per_m2": 0.02, "shortest_distance_across_A": null, "contact_potential_eV": 0.02}, "definitions": {"work_of_separation_J_per_m2": "The energy to part the interface into two relaxed slabs, with the film still strained.", "shortest_distance_across_A": "The shortest distance between an atom of the substrate and one of the film.", "contact_potential_eV": "The film's work function less the substrate's, on the bare faces that join.", "standard_errors": "Rough allowances for tied endings, a field in a slab, charge in r²SCAN's bands or a semimetal's gap on the k-mesh. They aren't statistical, and leave out the method's own error."}, "search": ["the learned potential PET-MAD, with D3's dispersion, relaxed 32 placings of 2 pairs of endings, and has a work of separation of 5.86 J/m² for this one, against its own bare slabs", "NbP ends, before relaxing and in one cell of its face, in Nb, P at 0.9 Å, Nb at 2.8 Å", "ZrRu ends, before relaxing and in one cell of its face, in Ru, Zr at 1.6 Å"], "other_endings": ["ranked 0.03 J/m² behind, before the first pair was started again, was the pair with ZrRu ending in Zr, Ru at 1.6 Å", "only the first pair of endings was started again, so the others' values aren't given", "another pair of endings tied with the first, in that ranking or in the potential's alone"], "bonding": null, "structure": {"cell_A": [[3.334, 0.0, 0.0], [0.0, 3.334, 0.0], [0.0, 0.0, 38.4]], "symbols": "P Nb P Nb P Nb P Nb P Nb Zr Ru Zr Ru Zr Ru Zr Ru", "substrate_atoms": 10, "positions_from_the_learned_potential_A": [[1.67, 1.66, 6.7], [0.0, 3.33, 7.59], [0.0, 1.66, 9.52], [1.67, 3.33, 10.49], [0.0, 0.0, 12.38], [1.67, 1.67, 13.32], [1.66, 0.0, 15.22], [3.33, 1.67, 16.16], [1.66, 1.68, 18.04], [3.33, 0.01, 18.89], [0.0, 0.03, 31.7], [1.67, 1.68, 30.25], [0.0, 0.02, 28.54], [1.67, 1.68, 26.96], [3.33, 0.02, 25.34], [1.66, 1.68, 23.73], [3.33, 0.01, 22.12], [1.66, 1.68, 20.57]], "relaxed_positions_A": [[1.67, 1.66, 6.7], [0.0, 3.33, 7.59], [0.0, 1.66, 9.52], [1.67, 3.33, 10.49], [0.0, 0.0, 12.38], [1.67, 1.67, 13.32], [1.67, 0.0, 15.22], [3.33, 1.67, 16.18], [1.67, 1.67, 18.07], [3.33, 0.0, 18.98], [0.0, 0.02, 31.72], [1.67, 1.67, 30.27], [0.0, 0.01, 28.56], [1.67, 1.68, 26.99], [3.33, 0.01, 25.39], [1.67, 1.67, 23.79], [3.33, 0.0, 22.19], [1.67, 1.67, 20.69]], "largest_force_eV_per_A": 0.076}, "notes_on_the_results": {"warnings": ["Alone, the slab of NbP has rearranged, moving an atom of Nb by 2.0 Å. Its bare levels are that slab's, and the work is measured against it.", "The new slab is one more start, and not a search of the face's reconstructions, and the second joined cell is one more placing. A lower joined cell would have a higher work, and could have another line-up and dipole. The comparison with measurements had each search's own bare slabs and joined cell, so it doesn't test a work that is found this way.", "The pairs of endings were ranked before this one was started again, and another could come first if it were too. The standard errors don't allow for that.", "The two joined cells are within 0.15 J/m² of each other, so either may form."], "why_null": "Values of shortest_distance_across_A and bonding that aren't known to be sound are left out."}, "run_times": ["structure search with the learned potential PET-MAD and D3 (18 atoms): 68 s on 16 vCPUs (AMD EPYC).", "r²SCAN+rVV10 relaxation of a slab in our DFT code, 3 runs (10 to 18 atoms): 36 to 128 s each on 16 vCPUs (AMD EPYC, Intel Xeon).", "r²SCAN+rVV10 single point of a slab in our DFT code, 5 runs (8 to 18 atoms): 9 to 31 s each on 16 vCPUs (AMD EPYC, Intel Xeon).", "r²SCAN+rVV10 relaxation of a slab in our DFT code, 2 runs (8 atoms): 37 to 73 s each on 16 vCPUs (AMD EPYC).", "r²SCAN+rVV10 single point of a slab in our DFT code, 5 runs (8 to 18 atoms): 14 to 58 s each on 8 vCPUs (AMD EPYC, Intel Xeon).", "r²SCAN+rVV10 relaxation of a slab in our DFT code, 2 runs (10 to 18 atoms): 39 to 76 s each on 8 vCPUs (Intel Xeon).", "search of a film's placings with the learned potential PET-MAD and D3 (18 atoms): 49 s on 16 vCPUs (AMD EPYC)."]}